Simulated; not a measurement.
{"defect": "Ta in place of Al", "place": "0.4 Å into the amorphous Al₂O₃ from interface 2, amorphous InGaZnO₄ over amorphous Al₂O₃", "stack": "amorphous Al₂O₃ on amorphous InGaZnO₄", "series": ["an impurity on one Al site of amorphous Al₂O₃ (at atom Al181) in a stack of amorphous Al₂O₃ on amorphous InGaZnO₄, by its element"], "model": "The clean cell has 270 atoms and is 11.0 × 11.0 Å in the plane. It repeats 14 Å of amorphous InGaZnO₄ and 11 Å of amorphous Al₂O₃, with no vacuum. The periodic stack has 14 Å of amorphous InGaZnO₄ and 11 Å of amorphous Al₂O₃, with two abrupt interfaces and no hydrogen. Both glasses were melted and quenched together, with walls to keep their cations from mixing, on the learned potential NEP89, and then annealed on the learned potential PET-MAD, while a restraint kept the layers from polarising along the normal. This one was chosen from 8 that r²SCAN relaxed, by their energies, gaps, built-in fields and odd coordinations. r²SCAN aged it by keeping whichever of 630 local disturbances lowered it, and relaxed its atoms and its period at a fixed area. The disorder of so small a cell leaves a built-in field of about 0.4 V/nm in the amorphous InGaZnO₄, in r²SCAN. It is one model of many possible local structures.", "method": "Plane-wave PAW DFT in our DFT code, with waves that fade out about a cutoff of 510 eV and end at 561, the one k-point (¼, ¼, ¼) and 0.01 eV of Gaussian smearing. The meta-GGA r²SCAN and the screened hybrid HSE06 each relaxed all the atoms, at a fixed lattice. The learned potential PET-MAD, which knows no charge, relaxed 40 starts near this site and proposed 16 forms. Rough neutral single points, and then the relaxed states' orbitals, suggested which charges could be stable with the Fermi level between about -0.1 and 4.2 eV on HSE06's scale below. No charge past ±4 was tried, nor past ±2 in a cell that differs from the clean one only by an O atom or an added H. r²SCAN relaxed the likeliest forms, and some that were built by rule, with the charge +2, +1 or 0. In each charge that it held, it also relaxed any new form among the lowest two that another learned potential found from those forms and 32 or more distortions. That search had two rounds, whose starts and forms are counted together, repeats included. The second had more and other distortions, and handed up to twice as many forms to r²SCAN. HSE06 relaxed the lowest of them and further starts, with the charge +2 or +1. Each charge's lowest state was then solved again, in every functional, with a free spin and a search for lower electronic states. A charge counts only if it stays at the defect. Its periodic images are removed by this study's own solution of Komsa and Pasquarello's model, with a Gaussian charge and a fitted dipole between layers of calculated permittivity, lined up at the far atoms. As a check, HSE06 relaxed each state again in a cell of twice the area, without that search. A layer's band edges are calculated apart, in the same functional on a k-mesh, and lined up by the potential at its inner atoms. They are the bulk material's, and lack a thin layer's confinement, though a monolayer's are those of the lone sheet. A crystal's have r²SCAN's shift from spin–orbit coupling, which nothing else has, and a glass's lie in the tails of its bands. No energy has vibrations or temperature.", "known_errors": "Against 10 measured levels of dangling bonds at Si and SiC under SiO₂, HSE06 was 0.58 eV off on average (28% of the gap). That failed our check, as it did no better between like cases than predicting no change. On Si its +1/0 levels were on average 0.31 eV too low (28%), and its 0/−1 levels 0.13 eV too high (12%). On SiC those of a C adatom over a second-layer C, which may not be the measured centre, were 2.01 eV too high (62%). Against 46 measured levels of main-group defects in bulk crystals, placed in the middle of such stacks' channels, HSE06 gave a value for 43, and was 0.13 eV off on average (7% of the gap). That missed our marks, but beat predicting no change between like cases. Against 24 measured levels of transition metals placed likewise, HSE06 was 0.18 eV off on average (13% of the gap). That passed our check. Against 9 measured levels in insulators, which are less surely assigned, HSE06 gave a value for 7, and was 0.54 eV off on average (8% of the insulator's calculated gap), mostly too low. That missed our marks, but beat predicting no change between like cases. Against 36 measured valence offsets at insulators, HSE06 was 0.73 eV off on average (36% of their size), mostly too low. That missed our marks, but beat predicting no change between like cases. HSE06's isotropic hyperfine couplings were a median of 22% from 9 measured ones. That missed our marks, but beat predicting no change between like cases. This stack's HSE06 barrier for holes from amorphous InGaZnO₄ into amorphous Al₂O₃, as a mean over its interfaces, is 1.21 eV (127%) under one laboratory's measurement, and has the opposite sign, so which side's band edge is the higher is probably wrong here. A 4×4 k-mesh moved r²SCAN's formation energies of seven defects by up to 0.03 eV (about 1%) in a stack on Si that is 12 Å wide, and a Si vacancy's by 0.18 eV (about 5%) in one of 11 Å. The search for forms had one round unless the method says two, and it can miss a lower one, above all in a glass. After one round, a harder search put some charge over 0.1 eV lower in r²SCAN in 18 of 70 random defects, by 0.55 eV on average (19% of those formation energies) and up to 1.3. After two, a third round did so in 8 of 50 others, by 0.47 eV on average (23% of those formation energies) and up to 1.0. A state with fewer than two unpaired electrons had our DFT code's light search for lower electronic states, and its standard one lowered none of 180 such states. In 139 defects, VASP's r²SCAN levels on the same structures differed by 0.02 eV on average (0.8% of the first layer's HSE06 gap).", "notes": ["In HSE06 these atoms have left their sites in the clean stack, by up to 2.3 Å: in charge +2, O93 and O128. The energies and levels of such a charge include that rearrangement.", "In HSE06's charge +2 the atoms that have moved or rebonded reach nearly or right across the cell, so that form may need its own periodic images. ", "None of the other charges that were tried gave HSE06 a deep level in that range. This cell can't show a shallow level.", "The defect may have further levels in its own layer's wider gap, since a charge whose orbital lies in the bands of amorphous InGaZnO₄ can't be kept on it here.", "In HSE06 the valence band of amorphous Al₂O₃ reaches into the gap of amorphous InGaZnO₄, to 0.14 eV, so a level or a Fermi level under that lies in that band."], "conventions": "Edges, levels and orbitals count from each functional's own valence edge of amorphous InGaZnO₄, where that layer comes nearest to the defect. A formation energy has the Fermi level there, and exchanges atoms with bcc Ta and fcc Al. A solid element has its r²SCAN structure, a dense k-mesh, and no spin unless it's Cr, Mn, Fe, Co or Ni. A hybrid's energy for a metal is a doubtful zero, as the program often warned there of an unstable state, and its search lowered Co and Ni by 0.1 to 0.3 eV an atom. Atoms keep their numbers in the clean stack. The near atoms' places count from the defect's centre, with z across the layers. Each is at its periodic image nearest that, so a bond may cross the cell's edge. An IAO charge is an atom's charge in our DFT code's intrinsic atomic orbitals.", "the_site_in_the_clean_stack_in_HSE06": {"atoms": [{"atom": "Al181", "bonds_angstrom": ["O 1.728", "O 1.745", "O 1.775", "O 1.779"], "bond_angles_degrees": [103.2, 106.9, 107.5, 108.1, 113.4, 117.9], "iao_charge": 1.31}]}, "band_edges_eV": {"HSE06": {"amorphous InGaZnO₄": {"valence": 0.0, "conduction": 2.62}, "amorphous Al₂O₃": {"valence": 0.14, "conduction": 5.58}}, "HISS": {"amorphous InGaZnO₄": {"valence": 0.0, "conduction": 3.55}, "amorphous Al₂O₃": {"valence": 0.08, "conduction": 6.59}}, "TASK": {"amorphous InGaZnO₄": {"valence": 0.0, "conduction": 2.47}, "amorphous Al₂O₃": {"valence": 0.04, "conduction": 6.16}}, "r²SCAN": {"amorphous InGaZnO₄": {"valence": 0.0, "conduction": 1.51}, "amorphous Al₂O₃": {"valence": 0.12, "conduction": 4.49}}}, "lowest held charges as the Fermi level rises through the gap of amorphous InGaZnO₄": {"HSE06": ["+2"], "HISS": ["+2"], "TASK": ["+2"], "r²SCAN": ["+2"]}, "charge_states": [{"charge": "+2", "formation_energy_eV": {"HSE06": -4.82, "HISS": -6.11}, "in_HSE06": {"net_spin_moment_mu_B": 0, "atoms": [{"atom": "Ta271", "bonds_angstrom": {"O93": 1.875, "O135": 1.876, "O114": 1.898, "O194": 2.088, "O208": 2.096, "O73": 2.118}, "iao_charge": 1.82}, {"atom": "Ga5", "bonds_angstrom": {"O257": 1.835, "O93": 1.871, "O121": 1.922, "O96": 1.934}, "bond_angles_degrees": [86.4, 100.4, 106.3, 108.9, 115.9, 132.4], "iao_charge": 1.07, "iao_charge_in_the_clean_stack": 1.09}, {"atom": "O89", "bonds_angstrom": {"Al160": 1.779, "Ga9": 1.897, "Al143": 1.967}, "bond_angles_degrees": [92.1, 114.5, 137.6], "iao_charge": -0.83, "iao_charge_in_the_clean_stack": -0.79}, {"atom": "O135", "bonds_angstrom": {"Ta271": 1.876, "Zn46": 2.014, "In32": 2.1}, "bond_angles_degrees": [93.8, 118.9, 137.6], "iao_charge": -0.84, "iao_charge_in_the_clean_stack": -0.86}, {"atom": "Ga9", "bonds_angstrom": {"O128": 1.829, "O97": 1.829, "O92": 1.884, "O89": 1.897}, "bond_angles_degrees": [86.3, 96.5, 101.7, 111.1, 124.1, 130.7], "iao_charge": 1.12, "iao_charge_in_the_clean_stack": 1.07}, {"atom": "O93", "bonds_angstrom": {"Ga5": 1.871, "Ta271": 1.875}, "bond_angles_degrees": [126.7], "iao_charge": -0.75, "iao_charge_in_the_clean_stack": -0.95}, {"atom": "Ga17", "bonds_angstrom": {"O64": 1.789, "O95": 1.84, "O243": 1.841, "O238": 1.961}, "bond_angles_degrees": [91.0, 97.5, 111.0, 114.2, 114.9, 122.8], "iao_charge": 1.05, "iao_charge_in_the_clean_stack": 1.06}, {"atom": "O131", "bonds_angstrom": {"Ga19": 1.816, "Zn45": 1.853, "In22": 2.165}, "bond_angles_degrees": [99.5, 111.0, 140.8], "iao_charge": -0.98, "iao_charge_in_the_clean_stack": -0.95}], "new_bonds_angstrom": {"Ga5–O93": 1.87, "Zn45–O242": 2.15, "Zn46–O135": 2.01, "Zn48–O128": 2.08, "O73–Ta271": 2.12, "O82–Al176": 2.09, "O86–Al185": 2.15, "O93–Ta271": 1.88, "O114–Ta271": 1.9, "O135–Ta271": 1.88, "Al170–O222": 2.03, "Al187–O249": 1.85, "O194–Ta271": 2.09, "O208–Ta271": 2.1}, "broken_bonds_angstrom": {"Ga5–O89": 2.32, "Ga5–O135": 3.49, "Ga9–O93": 3.15, "Ga17–O131": 3.14, "In26–O93": 4.21, "In30–O242": 3.42, "Zn45–O128": 3.64, "Zn46–O92": 3.28, "Zn48–O93": 2.68, "O82–Al149": 2.69, "O97–Al187": 2.8, "Al165–O222": 2.95}, "largest_move_of_a_host_atom_angstrom": {"within 5 Å": 2.35, "beyond": 0.89}, "localised_orbitals": [{"eV": 4.84, "spin": "both", "filling": 0.0, "share_on_the_near_atoms": 0.65, "largest_shares": {"Ta271": 0.34, "O114": 0.06, "Zn46": 0.06}}], "included_correction_for_periodic_images_eV": 0.16, "near_atoms_angstrom": {"Ta271": [0.0, 0.0, 0.0], "O93": [0.36, -1.48, 1.1], "O135": [-1.19, 0.64, 1.3], "O114": [1.15, 1.46, 0.38], "O194": [1.23, -0.99, -1.36], "O208": [-1.07, 1.33, -1.21], "O73": [-1.28, -1.16, -1.22], "Al160": [0.04, -2.28, -1.68], "Zn46": [-0.46, 2.52, 1.23], "Al166": [-2.4, 0.2, -1.63], "Ga5": [-0.84, -2.81, 1.61], "Al177": [2.95, -0.49, -1.56], "In28": [2.89, 1.11, 1.43], "In32": [-3.06, -0.29, 1.52], "O89": [-0.03, -3.55, -0.44], "O267": [2.52, 1.08, -2.31], "Al158": [1.04, 1.58, -3.15], "O257": [-2.62, -2.39, 1.46], "O121": [-0.27, -2.47, 3.41], "Ga9": [1.66, -4.18, 0.14], "O128": [2.57, -3.51, 1.59], "O97": [2.66, -4.04, -1.38], "O96": [-0.74, -4.74, 1.58], "O92": [1.0, 5.09, -0.2], "In22": [0.71, 2.85, 4.51], "Al143": [-0.85, -5.33, -0.22], "Ga19": [-0.63, 5.13, 2.99], "O131": [0.98, 4.87, 3.78], "O238": [-1.9, -5.33, 4.28], "O243": [-0.41, -3.85, 6.0], "O64": [-0.07, 3.99, 6.22], "Zn45": [2.25, -5.22, 4.79], "Ga17": [-1.1, 5.44, 6.06], "O95": [-2.66, 5.39, 7.02]}}, "higher_forms_without_the_electronic_search": {"r²SCAN": [{"eV_higher": 0.28, "net_spin_moment_mu_B": 0, "new_bonds_angstrom": {"In28–O93": 2.19, "Zn45–O242": 2.27, "Zn48–O128": 2.13, "O73–Ta271": 2.31, "O82–Al176": 2.08, "O93–Ta271": 1.87, "O114–Ta271": 1.96, "O135–Ta271": 1.88, "Al170–O222": 2.01, "Al187–O249": 1.88, "O194–Ta271": 1.98, "O208–Ta271": 2.09}, "broken_bonds_angstrom": {"Ga9–O93": 3.67, "Ga17–O131": 3.15, "In26–O93": 3.48, "In28–O94": 2.55, "In30–O242": 3.51, "Zn45–O128": 3.47, "Zn46–O92": 2.64, "Zn48–O93": 2.31, "Zn57–O100": 2.53, "O82–Al149": 2.73, "O97–Al187": 2.72, "Al165–O222": 2.91}}, {"eV_higher": 0.45, "net_spin_moment_mu_B": 0, "new_bonds_angstrom": {"Ga9–O252": 1.96, "Ga15–O128": 2.19, "Zn49–O88": 2.19, "O73–Ta271": 1.9, "O82–Al176": 2.04, "O86–Al185": 2.27, "O97–Al160": 1.78, "O114–Ta271": 2.19, "O123–Al166": 1.79, "O135–Ta271": 1.87, "Al162–O223": 2.25, "Al165–O269": 1.99, "Al170–O222": 2.28, "Al187–O249": 1.84, "O194–Ta271": 2.04, "O208–Ta271": 1.87, "O236–Ta271": 2.35}, "broken_bonds_angstrom": {"Ga9–O89": 3.11, "Ga9–O97": 2.37, "Zn46–O92": 3.18, "Zn51–O252": 2.4, "O73–Al160": 3.03, "O82–Al149": 2.61, "O97–Al187": 3.01, "O123–Al142": 2.89, "Al150–O236": 3.03, "Al159–O249": 2.31, "Al162–O269": 2.41, "Al165–O222": 2.84, "Al166–O208": 3.4}}, {"eV_higher": 0.5, "net_spin_moment_mu_B": 0, "new_bonds_angstrom": {"O73–Ta271": 2.21, "O82–Al176": 2.07, "O86–Al185": 2.12, "O114–Ta271": 1.97, "O123–Al166": 1.79, "O135–Ta271": 1.87, "Al187–O249": 2.16, "O194–Ta271": 2.02, "O208–Ta271": 1.81, "O236–Ta271": 2.42}, "broken_bonds_angstrom": {"O82–Al149": 2.64, "O123–Al142": 2.82, "Al150–O236": 3.08, "Al166–O208": 3.41}}, {"eV_higher": 0.6, "net_spin_moment_mu_B": 0, "new_bonds_angstrom": {"In37–O218": 2.42, "In39–O117": 2.2, "Zn46–O77": 2.09, "Zn46–O128": 1.94, "Zn46–O131": 2.21, "O65–Ta271": 2.01, "O86–Al185": 2.03, "O114–Ta271": 1.87, "O135–Ta271": 1.8, "O136–Ta271": 2.16, "Al187–O249": 1.91, "O208–Ta271": 1.96}, "broken_bonds_angstrom": {"Ga5–O135": 3.31, "Ga17–O131": 3.07, "In22–O65": 3.21, "In25–O117": 2.57, "In37–O100": 2.8, "In39–O72": 3.2, "Zn46–O65": 2.88, "Zn46–O136": 3.57, "Zn50–O243": 2.61, "O97–Al187": 2.49}}, {"eV_higher": 0.72, "net_spin_moment_mu_B": 0, "new_bonds_angstrom": {"In39–O117": 2.32, "Zn46–O77": 2.11, "O73–Ta271": 2.21, "O86–Al185": 2.15, "O114–Ta271": 1.88, "O135–Ta271": 1.8, "Al187–O249": 2.01, "O194–Ta271": 1.92, "O208–Ta271": 1.91}, "broken_bonds_angstrom": {"In39–O72": 3.11, "Zn46–O136": 2.79, "O97–Al187": 2.34}}, {"eV_higher": 0.78, "net_spin_moment_mu_B": 0, "new_bonds_angstrom": {"Zn46–O77": 2.19, "O73–Ta271": 2.19, "O86–Al185": 2.17, "O114–Ta271": 1.88, "O135–Ta271": 1.81, "O194–Ta271": 1.92, "O208–Ta271": 1.91}, "broken_bonds_angstrom": {"Zn46–O136": 2.52}}]}}], "to_add_to_HSE06's_formation_energies_eV": {"with Al from amorphous Al₂O₃ that is in equilibrium with the element O": -7.49}, "charges_tried_and_not_held": {"HSE06": {"+1": "an electron lay in the stack's own empty states, wholly or in part"}, "r²SCAN": {"+1": "an electron lay in the stack's own empty states, wholly or in part", "0": "an electron lay in the stack's own empty states, wholly or in part"}}, "agreement_of_the_functionals": {"formation_energies_of_one_sign": "1 of 1"}, "run_times": ["r²SCAN relaxation in our DFT code, 8 runs (270 atoms): 71 to 345 s each on 16 vCPUs (AMD EPYC, Intel Xeon).", "search of the defect's forms with the learned potential PET-MAD, 2 runs (270 atoms): 270 to 318 s each on 16 vCPUs (AMD EPYC, Intel Xeon).", "r²SCAN single point with a search for lower states in our DFT code, 2 runs (270 atoms): 135 to 261 s each on 16 vCPUs (AMD EPYC).", "r²SCAN rough single points on the proposed forms in our DFT code, 4 runs (270 atoms): 95 to 123 s each on 16 vCPUs (AMD EPYC, Intel Xeon).", "relaxations with a learned potential, and not DFT, 2 runs (270 atoms): 7 to 15 s each on one shared H100.", "r²SCAN relaxation in our DFT code, 6 runs (270 atoms): 13 to 22 s each on one H100.", "r²SCAN single point with a search for lower states in our DFT code (270 atoms): 15 s on one H100.", "HSE06 relaxation in our DFT code (270 atoms): 19 s on one H200.", "HSE06 single point with a search for lower states in our DFT code (270 atoms): 35 s on one H200.", "HSE06 relaxation in our DFT code, 3 runs (270 to 540 atoms): 18 to 57 s each on one H100.", "HSE06 single point with a search for lower states in our DFT code (270 atoms): 39 s on one H100.", "HISS single point with a search for lower states in our DFT code, 2 runs (270 atoms): 56 to 63 s each on one H100.", "TASK single point with a search for lower states in our DFT code (270 atoms): 15 s on one H100.", "TASK single point with a search for lower states in our DFT code (270 atoms): 129 s on 16 vCPUs (AMD EPYC).", "HSE06 relaxation in our DFT code (540 atoms): 555 s on 60 vCPUs (Intel Xeon)."]}